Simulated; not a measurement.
{"formula": "Cu(IO3)2·2H2O", "space_group": "P2_1/c", "property": "magnetic ordering temperature, exchange couplings and magnons", "method": {"name": "r²SCAN+rVV10 fit to collinear orders' energies, with a classical Monte Carlo", "program": "The DFT code and UppASD 6.0.2", "known_error": "Our tests had too few crystals with such spins to give its error."}, "notes": ["These values belong to the calculated collinear order, which may well not be the real one, and another order would have others.", "The couplings are from the energies of collinear orders, with the relaxed crystal held. 13 runs were made, in cells of up to 60 atoms. The k-meshes have 16 to 36 points.", "This fit gave KCuF₃ five times its measured temperature, so with spins on Cu its temperatures may be far too high.", "The model leaves out anisotropy, which can hold a collinear order against a small gain.", "The Curie–Weiss temperature is much rougher than an ordering temperature, and can have the wrong sign where couplings compete.", "A coupling's neighbours are the number of such pairs that an atom of its first site has, on average.", "With the same couplings, quantum spins S would have mean-field and Curie–Weiss temperatures (S + 1)/S times as large as these classical ones.", "The values leave out spin–orbit coupling.", "The remaining notes are on the crystal's structure and ground state.", "Without a U, the gap in r²SCAN+rVV10 of a compound with moments on an open d shell can be several times too narrow.", "r²SCAN+rVV10 can choose the wrong magnetic order, or give one to a crystal that really has none."], "caution": "Some of these results are doubtful; see the notes after them.", "structure": {"cell": {"a": 6.658, "b": 4.66, "c": 11.198, "beta": 103.77}, "sites": [["Cu", "2a", 0, 0, 0], ["H", "4e", 0.1818, 0.0803, 0.428], ["H", "4e", 0.3432, 0.2344, 0.54], ["I", "4e", 0.2612, 0.6243, 0.2666], ["O", "4e", 0.0704, 0.6945, 0.8348], ["O", "4e", 0.2113, 0.7131, 0.6148], ["O", "4e", 0.2245, 0.2317, 0.9676], ["O", "4e", 0.4781, 0.6511, 0.8408]], "relaxed_in": "r²SCAN+rVV10", "starting_structure": "a measured one from the Crystallography Open Database"}, "values": {"neel_temperature_K": null, "mean_field_temperature_K": null, "curie_weiss_temperature_K": -1.6, "model_keeps_the_order": false, "magnon_bandwidth_meV": null, "mean_spins_with_what_they_induce_μB": {"Cu": 1.0}, "chief_couplings": [{"pair": "Cu–Cu", "distance_Å": 4.66, "neighbours": 2, "spins": "parallel", "J_meV": 0.03}, {"pair": "Cu–Cu", "distance_Å": 6.06, "neighbours": 4, "spins": "opposed", "J_meV": 0.0}, {"pair": "Cu–Cu", "distance_Å": 6.66, "neighbours": 2, "spins": "parallel", "J_meV": 0.0}, {"pair": "Cu–Cu", "distance_Å": 7.96, "neighbours": 4, "spins": "opposed", "J_meV": -0.11}, {"pair": "Cu–Cu", "distance_Å": 8.13, "neighbours": 2, "spins": "parallel", "J_meV": -0.02}]}, "ground_state": {"method": "r²SCAN+rVV10", "program": "dft", "energy_above_hull_meV_per_atom": 0, "magnetic_order": "antiferromagnetic", "kind_of_order_is_decided_in_this_method": false}, "notes_on_the_results": {"notes": ["They are fitted to E = −Σ J e·e over pairs of unit vectors, so a positive J favours parallel spins. There are 5 couplings, out to 8.1 Å, which take in those of longer bonds. The fit misses the energies by 0.00 meV per spin, where those energies span 0.48 meV per spin. One of the orders lies 0.05 meV per spin below the calculated order.", "All of one atom's couplings add up to: Cu +0.44 meV. In such a sum each counts as positive where it favours this order. In the model, parallel spins lie 0.42 meV per spin above this order, with the structure held.", "Cooled in UppASD, the model ends in another collinear order, 0.05 meV per spin below this order. That gain is 19.2% of the cooled state's energy. In that state the Cu–Cu pairs at 6.66 Å that are parallel in this order have a mean cosine of −1.00, and the Cu–Cu pairs at 8.13 Å that are parallel in this order have a mean cosine of −1.00.", "In a classical Monte Carlo (UppASD) the cooled state orders at 1.5 K, against 2.1 K in mean field. Since that state isn't the collinear order that was calculated, neither of its temperatures is given as a value.", "The remaining notes are on the crystal's structure and ground state.", "The magnetic order is undecided, since the lowest states are too close to rank with confidence.", "The gap depends on the order: in r²SCAN+rVV10 and on the same k-points, another state, with a net moment of 1.0 μB per formula unit, has a gap that is 0.09 eV narrower."]}, "run_times": {"this_property": ["r²SCAN+rVV10 single point, 13 runs (spin-polarised): from 10 s (30 atoms, 36 k-points) to 29 s (60 atoms, 18 k-points) on 16 vCPUs (AMD EPYC), summing to 4.2 min.", "UppASD, classical Heisenberg Monte Carlo temperature scan with the model's ground state (2 spins and 14 couplings per cell, supercells of some thousands of spins): 31 s on 16 vCPUs (AMD EPYC).", "Together these used 76 vCPU-minutes."]}}